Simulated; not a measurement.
{"formula": "BaBe2(BO3)2", "space_group": "Fddd", "property": "band gap", "method": {"name": "HSE06, without phonons or spin–orbit coupling, but for the values that name the coupling", "program": "dft"}, "notes": ["HSE06's band edges were sought on its k-mesh, at points where the ground state's bands lie at or near their edges, and where its own levels pointed to a narrower gap. So a place that symmetry doesn't fix is usually taken from those bands, and is only rough.", "Coordinates of k are in the reciprocal axes of the conventional cell."], "values": {"band_gap_eV": 7.37, "gap_type": "indirect", "valence_top_at": "near k = (0, 0.8, 0)", "conduction_bottom_at": "Γ", "least_direct_gap_eV": 7.51, "least_direct_gap_at": "Γ", "band_gap_with_spin_orbit_eV": 7.37}, "structure": {"origin_choice": 2, "cell": {"a": 6.289, "b": 11.735, "c": 12.999}, "sites": [["Ba", "8a", 0.125, 0.125, 0.125], ["Be", "16g", 0.125, 0.125, 0.5326], ["B", "16f", 0.125, 0.4102, 0.125], ["O", "16f", 0.125, 0.5273, 0.125], ["O", "32h", 0.0819, 0.3521, 0.0361]], "relaxed_in": "r²SCAN", "starting_structure": "a measured one from the Crystallography Open Database"}, "ground_state": {"method": "r²SCAN", "program": "dft", "energy_above_hull_meV_per_atom": 0, "band_gap_eV": 6.26, "magnetic_order": "none"}, "notes_on_the_results": {"notes": ["Spin–orbit coupling doesn't change the gap in r²SCAN on this structure, and so is taken not to change HSE06's."], "on_the_method": {"known_error": "In our tests on 19 crystals other than halides to which it gave over 6 eV, HSE06 missed the measured gap, mostly an edge of absorption, by 0.65 eV on average, and was usually too narrow."}}, "run_times": {"this_property": ["HSE06 single point with band energies (22 atoms, 3×3×3 k-mesh, bands at 6 k-points): 12 s on 16 vCPUs (AMD EPYC).", "r²SCAN+SOC single point with band energies (22 atoms, 45 k-points, with a search for the band edges over many further k-points): 17 s on 16 vCPUs (AMD EPYC).", "Together these used 7.7 vCPU-minutes.", "Of these, the runs added for a study of the band edges with spin–orbit coupling (methods run: r²SCAN+SOC) used 4.5 vCPU-minutes.", "A calculation may also rest on runs that weren't added for it."]}}